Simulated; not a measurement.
{"formula": "BaSrZnP2", "space_group": "Cmc2_1", "property": "infrared spectrum", "method": {"name": "r²SCAN+rVV10, from the harmonic vibrations at Γ and the Born charges, with the response to a field in r²SCAN", "program": "dft", "known_error": "In our tests of r²SCAN on 200 measured infrared and Raman lines of 41 crystals, half of the frequencies were within 1.6% and nine in ten within 7%, soft ones worst, but no intensity was compared with a measurement."}, "notes": ["By symmetry, the optical modes are 5A2, seen in Raman spectra alone; and 9A1 + 4B1 + 9B2, seen in both Raman and infrared spectra.", "Only a few kinds of bond are examined in naming a mode's motion, so it may also stretch others.", "The lines are at their harmonic, transverse frequencies. Stability away from Γ wasn't calculated. Intensities are areas, averaged over directions and for a mole of the formula as it's written. A relative one has the largest as 100, and is null where symmetry forbids the line. Brackets give the direction of the field that is absorbed. Only the main shares of the kinetic energy are given."], "caution": "Some of these results are doubtful; see the notes after them.", "values": {"infrared_active_lines": 22, "strongest_line_cm-1": 228, "its_intensity_km_per_mol": 780, "total_intensity_km_per_mol": 2430, "highest_polar_longitudinal_frequency_cm-1": 298, "lines": [{"frequency_cm-1": 65, "symmetry": "A2", "relative_intensity": null, "raman_active": true, "kinetic_energy": "Ba 94%"}, {"frequency_cm-1": 67, "symmetry": "A1 (∥ c)", "relative_intensity": 1, "raman_active": true, "kinetic_energy": "Ba 51%, Zn 43%"}, {"frequency_cm-1": 74, "symmetry": "B2 (∥ b)", "relative_intensity": 0, "raman_active": true, "kinetic_energy": "Zn 57%, Ba 27%"}, {"frequency_cm-1": 76, "symmetry": "B1 (∥ a)", "relative_intensity": 0, "raman_active": true, "kinetic_energy": "Ba 57%, Sr 29%"}, {"frequency_cm-1": 82, "symmetry": "A1 (∥ c)", "relative_intensity": 3, "raman_active": true, "kinetic_energy": "Ba 41%, Zn 41%"}, {"frequency_cm-1": 93, "symmetry": "A1 (∥ c)", "relative_intensity": 3, "raman_active": true, "kinetic_energy": "Sr 45%, Ba 42%"}, {"frequency_cm-1": 97, "symmetry": "B2 (∥ b)", "relative_intensity": 0, "raman_active": true, "kinetic_energy": "Ba 63%, Zn 35%"}, {"frequency_cm-1": 101, "symmetry": "A1 (∥ c)", "relative_intensity": 0, "raman_active": true, "kinetic_energy": "Sr 58%, Zn 31%"}, {"frequency_cm-1": 108, "symmetry": "A2", "relative_intensity": null, "raman_active": true, "kinetic_energy": "Zn 50%, Sr 40%"}, {"frequency_cm-1": 129, "symmetry": "B2 (∥ b)", "relative_intensity": 17, "raman_active": true, "kinetic_energy": "Ba 60%, Sr 23%"}, {"frequency_cm-1": 134, "symmetry": "A2", "relative_intensity": null, "raman_active": true, "kinetic_energy": "Sr 59%, Zn 30%"}, {"frequency_cm-1": 138, "symmetry": "B1 (∥ a)", "relative_intensity": 0, "raman_active": true, "kinetic_energy": "Zn 53%, Sr 29%, P 16%"}, {"frequency_cm-1": 138, "symmetry": "B2 (∥ b)", "relative_intensity": 3, "raman_active": true, "kinetic_energy": "Zn 47%, Sr 39%"}, {"frequency_cm-1": 145, "symmetry": "A1 (∥ c)", "relative_intensity": 2, "raman_active": true, "kinetic_energy": "Zn 48%, Sr 21%, Ba 17%"}, {"frequency_cm-1": 172, "symmetry": "B2 (∥ b)", "relative_intensity": 6, "raman_active": true, "kinetic_energy": "Sr 75%"}, {"frequency_cm-1": 196, "symmetry": "B2 (∥ b)", "relative_intensity": 49, "raman_active": true, "kinetic_energy": "P 63%, Zn 24%", "motion": "stretches Zn–P"}, {"frequency_cm-1": 201, "symmetry": "A1 (∥ c)", "relative_intensity": 81, "raman_active": true, "kinetic_energy": "P 77%, Sr 18%", "motion": "stretches Zn–P"}, {"frequency_cm-1": 214, "symmetry": "A1 (∥ c)", "relative_intensity": 4, "raman_active": true, "kinetic_energy": "P 81%"}, {"frequency_cm-1": 225, "symmetry": "A2", "relative_intensity": null, "raman_active": true, "kinetic_energy": "P 98%"}, {"frequency_cm-1": 228, "symmetry": "B1 (∥ a)", "relative_intensity": 100, "raman_active": true, "kinetic_energy": "P 80%"}, {"frequency_cm-1": 231, "symmetry": "A1 (∥ c)", "relative_intensity": 3, "raman_active": true, "kinetic_energy": "P 89%"}, {"frequency_cm-1": 237, "symmetry": "A2", "relative_intensity": null, "raman_active": true, "kinetic_energy": "P 80%, Zn 19%", "motion": "stretches Zn–P"}, {"frequency_cm-1": 240, "symmetry": "B1 (∥ a)", "relative_intensity": 7, "raman_active": true, "kinetic_energy": "P 82%", "motion": "stretches Zn–P"}, {"frequency_cm-1": 245, "symmetry": "B2 (∥ b)", "relative_intensity": 16, "raman_active": true, "kinetic_energy": "P 86%"}, {"frequency_cm-1": 257, "symmetry": "B2 (∥ b)", "relative_intensity": 3, "raman_active": true, "kinetic_energy": "P 96%", "motion": "stretches Zn–P"}, {"frequency_cm-1": 263, "symmetry": "B2 (∥ b)", "relative_intensity": 8, "raman_active": true, "kinetic_energy": "P 94%"}, {"frequency_cm-1": 280, "symmetry": "A1 (∥ c)", "relative_intensity": 5, "raman_active": true, "kinetic_energy": "P 91%"}]}, "structure": {"cell": {"a": 4.283, "b": 16.691, "c": 7.419}, "sites": [["Ba", "4a", 0, 0.2057, 0], ["Sr", "4a", 0, 0.0317, 0.3166], ["Zn", "4a", 0, 0.4109, 0.167], ["P", "4a", 0, 0.1582, 0.594], ["P", "4a", 0, 0.4436, 0.5218]], "relaxed_in": "r²SCAN+rVV10", "starting_structure": "a calculated one, made by putting other elements into a structure from the Materials Project or the Crystallography Open Database and relaxing it with the learned potential PET-OMat"}, "ground_state": {"method": "r²SCAN+rVV10", "program": "dft", "energy_above_hull_meV_per_atom": 0, "magnetic_order": "none"}, "notes_on_the_results": {"notes": ["The second strongest line, at 201 cm⁻¹, is 81% as strong as the strongest, so a small error could make them change places.", "The Born charges, as means over directions and each element's atoms, are 2.64 for Ba, 2.05 for Sr, 1.76 for Zn and −3.22 for P. A line's dipole needn't follow from the mean Born charges, since their principal values run from 1.82 to 3.81 for Ba and from 1.39 to 2.51 for Sr.", "The remaining notes are on the crystal's structure and ground state.", "At its size, the gap in r²SCAN+rVV10 is typically 20 to 40% too narrow, by our tests, and can be under half the real one."]}, "run_times": {"this_property": ["r²SCAN+rVV10 finite-difference Γ-point phonons with their ground state (10 atoms, 120 k-points): 4.1 min on 4 vCPUs (AMD EPYC 9R45).", "r²SCAN DFPT permittivity and Born charges with their ground state (10 atoms, 120 k-points, further k-points of its own for the field's response): 8.5 min on 4 vCPUs (AMD EPYC 7R13).", "Together these used 50 vCPU-minutes."]}}